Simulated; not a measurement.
{"formula": "CsTmCdTe3", "space_group": "Cmcm", "property": "relaxed structure and ground state", "method": {"name": "HSEsol", "program": "our DFT code", "in_general": "The crystal is relaxed with density functional theory in our DFT code, a plane-wave PAW code, using HSEsol, a hybrid of PBEsol with a quarter of exact exchange at short range, with spin. DFT starts from a learned potential's guess (PET-MAD or PET-OMat) where that lies near the starting structure, and from the starting structure too where the guess goes far. A few collinear magnetic orders are tried wherever a moment survives, and the relaxation keeps the starting symmetry unless such an order lowers it. All this is at 0 K, for perfectly ordered crystals, without zero-point energy, spin–orbit coupling, a Hubbard U or long-range dispersion forces. Here r²SCAN relaxes each crystal first and searches its magnetic orders. HSEsol then relaxes it again on a coarser k-mesh, and its energy is corrected to the usual mesh by the change that r²SCAN shows between the two. In HSE06, where we tested it, that leaves an error of about 2 meV per atom in an insulator, and up to 20 in a metal. Where both functionals give a crystal no moments and a gap of over 0.15 eV, and r²SCAN shows that the coarser mesh displaces its structure, that is corrected in the same way.", "caveats": ["Tm's empty 4f level may really lie below the conduction band, and narrow the gap.", "Holding 4f in the core can leave false steps in formation energy against La and Lu, which keep it in the valence. We haven't measured them in HSEsol. A frozen 4f shell overstates the lanthanides' contraction. In our r²SCAN tests against measured cells, insulators' volumes were typically 2% too large with Pr or Nd and 1 to 2% too small with Dy to Tm, against 0.5% too large with Y, La or Lu.", "Spin–orbit coupling, which is left out, may narrow this gap. In our tests on 257 tellurides, pooled over methods from PBE and r²SCAN to hybrids and G₀W₀, it took 0.2 eV off the gap in the median, and up to 0.6.", "HSEsol keeps HSE06's screening length, which HSE06's authors chose partly by its agreement with 13 solids' measured band gaps, and this crystal may have been among them.", "Our PAW files hold the 4f electrons of Tm in the core, as those of a trivalent ion, so its 4f moments and levels are left out unless a method treats that shell by name."]}, "notes": ["Tm is calculated as trivalent, with its 4f electrons held in the core, so their moment and levels are left out. Its PAW file is pslibrary's, regenerated by Quantum ESPRESSO 7.5's atomic code with an added f projector that was set by agreement with VASP."], "values": {"volume_Å3_per_atom": 36.08, "density_g_per_cm3": 6.11, "formation_energy_eV_per_atom": -1.244, "band_gap_eV": 2.12, "least_direct_gap_eV": 2.18, "magnetic_order_without_4f_moments": "none"}, "structure": {"cell": {"a": 4.433, "b": 16.854, "c": 11.59}, "sites": [["Cs", "4c", 0, 0.2498, 0.25], ["Tm", "4a", 0, 0, 0], ["Cd", "4c", 0, 0.5384, 0.25], ["Te", "4c", 0, 0.935, 0.25], ["Te", "8f", 0, 0.3792, 0.5441]], "relaxed_in": "HSEsol", "starting_structure": "a measured one from the Crystallography Open Database", "before_relaxation": {"space_group": "Cmcm", "cell": {"a": 4.457, "b": 16.824, "c": 11.696}, "sites": [["Cs", "4c", 0, 0.2519, 0.25], ["Tm", "4a", 0, 0, 0], ["Cd", "4c", 0, 0.5409, 0.25], ["Te", "4c", 0, 0.9363, 0.25], ["Te", "8f", 0, 0.3774, 0.5439]]}}, "measured": ["Measured at an unlisted temperature: a = 4.457 Å, b = 16.824 Å and c = 11.696 Å (Liu et al., Inorganic Chemistry, 2008; COD 4304180). The relaxed volume is 1.3% smaller. In the measured cell, the relaxed fractional coordinates put every atom within 0.05 Å of its measured place."], "notes_on_the_results": {"notes": ["Relaxed CsTmCdTe₃: space group Cmcm, 12 atoms in the primitive cell, 36.08 Å³ per atom, 6.11 g/cm³", "Neighbours: Cs has 8 Te (2 at 3.83, 4 at 3.92 and 2 at 4.05 Å). Tm has 6 Te (4 at 3.05 and 2 at 3.10 Å) [TmTe₆ octahedron, angles 85 to 95°]. Cd has 4 Te (2 at 2.76 and 2 at 2.82 Å) [CdTe₄ tetrahedron, angles 104 to 120°]. Te1 has 2 Cd at 2.82 Å, 2 Tm at 3.10 Å and 2 Cs at 3.83 Å. Te2 has 1 Cd at 2.76 Å, 2 Tm at 3.05 Å and 3 Cs (2 at 3.92 and 1 at 4.05 Å). The shortest Tm–Cd distance is 3.70 Å.", "Formation energy: −1.244 eV per atom, from bcc Cs (space group Im-3m), hcp Tm (space group P6_3/mmc, with weak ferromagnetic 5d moments in HSEsol), hcp Cd (space group P6_3/mmc) and trigonal Te (space group P3_121).", "Holding 4f in the core can leave false steps in formation energy against La and Lu, which keep it in the valence. We haven't measured them in HSEsol. A frozen 4f shell overstates the lanthanides' contraction. In our r²SCAN tests against measured cells, insulators' volumes were typically 2% too large with Pr or Nd and 1 to 2% too small with Dy to Tm, against 0.5% too large with Y, La or Lu. Tm's empty 4f level may really lie below the conduction band, and narrow the gap.", "Magnetism: no moments. Tm's 4f moment is left out, since its 4f electrons are held in the core.", "r²SCAN had relaxed the crystal to 37.72 Å³ per atom.", "Band gap (HSEsol): 2.12 eV, indirect, from Γ to the zone-boundary point k = (0, 1, 0). The least direct gap is 2.18 eV, at Γ. Spin–orbit coupling, which is left out, may narrow this gap. In our tests on 257 tellurides, pooled over methods from PBE and r²SCAN to hybrids and G₀W₀, it took 0.2 eV off the gap in the median, and up to 0.6. On this structure r²SCAN's gap is 1.87 eV, and its least direct gap is 1.91 eV. Here k is in the reciprocal axes of the conventional cell."]}, "run_times": {"this_calculation": ["Our DFT code, r²SCAN single point, 3 runs (12 atoms): from 9 s (20 k-points) to 23 s (24 k-points, spin-polarised) on 4 vCPUs, summing to 51 s.", "Our DFT code, r²SCAN relaxation, 2 runs (12 atoms): 16 s (120 k-points, 2 steps) and 30 s (24 k-points, 7 steps) on 4 vCPUs.", "Our DFT code, HSEsol relaxation (12 atoms, 20 k-points, 6 steps): 9.7 min on 16 vCPUs (Intel Xeon).", "Our DFT code, r²SCAN single point with band energies (12 atoms, 24 k-points, bands at 48 k-points): 9 s on 16 vCPUs (AMD EPYC).", "Our DFT code, r²SCAN single point with band energies (12 atoms, 24 k-points, bands at 8 k-points): 12 s on 4 vCPUs (AMD EPYC).", "Our DFT code, HSEsol single point with band energies (12 atoms, 24 k-points, bands at 1 k-point): 98 s on 16 vCPUs (AMD EPYC).", "Together these used 3.2 vCPU-hours."]}}